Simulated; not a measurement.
{"formula": "Bi4Nb2O11", "space_group": "P-1", "property": "large polarons", "method": {"name": "r²SCAN, by Fröhlich's model and Feynman's solution of it, from the band masses, the Born charges and the vibrations at Γ", "program": "dft", "known_error": "In our tests on six simple semiconductors and halides, the electrons' coupling lay within 20% of the value that follows from measurements in five (listed by Devreese, arXiv:cond-mat/0004497) and was half of it in CuCl (whose measured phonon we took from memory), and holes, edges of d or f bands and compounds of Pb, Bi or Po weren't tested."}, "notes": ["Spin–orbit coupling is left out. Where an edge is made of the levels of Bi, other than s levels, it can change that carrier's mass severalfold, and the other values change with the mass.", "Masses are in electron masses, at the polar phonons' energy from each band edge, and α is the Fröhlich coupling. The model leaves out short-range forces, which can trap a carrier whatever its α.", "Here k is in the reciprocal vectors of the cell that is given."], "values": {"electron_frohlich_coupling": 3.64, "electron_polaron_binding_meV": 238, "electron_polaron_mass_m_e": 6.1, "hole_frohlich_coupling": 5.94, "hole_polaron_binding_meV": null, "hole_polaron_mass_m_e": null, "mean_longitudinal_polar_phonon_meV": 64}, "structure": {"cell": {"a": 6.627, "b": 7.693, "c": 9.901, "alpha": 79.13, "beta": 89.81, "gamma": 89.76}, "sites": [["Bi", "2i", 0.075, 0.0537, 0.3165], ["Bi", "2i", 0.1247, 0.551, 0.3332], ["Bi", "2i", 0.2495, 0.8715, 0.0228], ["Bi", "2i", 0.2659, 0.3763, 0.0211], ["Nb", "2i", 0.4021, 0.1932, 0.6919], ["Nb", "2i", 0.41, 0.6935, 0.6834], ["O", "2i", 0.0415, 0.0907, 0.1041], ["O", "2i", 0.1027, 0.6125, 0.1187], ["O", "2i", 0.1314, 0.6517, 0.6703], ["O", "2i", 0.1333, 0.2612, 0.6492], ["O", "2i", 0.2819, 0.8523, 0.264], ["O", "2i", 0.2804, 0.2736, 0.2618], ["O", "2i", 0.3431, 0.945, 0.7128], ["O", "2i", 0.3902, 0.1754, 0.8935], ["O", "2i", 0.4128, 0.6353, 0.9024], ["O", "2i", 0.4876, 0.4525, 0.6854], ["O", "2i", 0.4923, 0.7819, 0.5001]], "relaxed_in": "r²SCAN", "starting_structure": "a guess, made by putting other elements into another crystal's structure, and relaxing or resizing it with learned potentials"}, "ground_state": {"method": "r²SCAN", "program": "dft", "energy_above_hull_meV_per_atom": 0, "magnetic_order": "none"}, "notes_on_the_results": {"notes": ["ε∞ is 5.91 and ε₀ is 84.1, and 1/ε∞ − 1/ε₀, as a mean over directions, is 0.156. The longitudinal polar modes that screen most lie between 34 and 93 meV.", "Electrons, at the zone-boundary point k = (0.5, 0, 0): the conductivity mass is 1.7, and α uses ⟨√m⟩² = 2.3. Summed over the polar modes, α is 3.64, and with a mean phonon of 62 meV the length √(ħ/2mω) is 5.2 Å. The polaron is bound by 238 meV, and its mass is 6.1. With the band's anisotropy, the coupling adds to the polaron's mass, to first order, as α = 5.23 would in a round band. By direction and band, the masses run from about 0.70 to 48 or more, so one mass stands for them only roughly. So heavy a carrier, with so short a length, may really be a small polaron, which this model doesn't describe. Many carriers would lie further from the edge than the band was followed, so the conductivity mass and the polaron's mass are rough. The band is no ellipsoid, and by a rough estimate its warping could change the polaron's mass by a tenth to a fifth.", "Holes, at a point near k = (0.07, −0.11, 0.17): the conductivity mass is 5.5, and α uses ⟨√m⟩² = 6.2. Summed over the polar modes, α is 5.94, and with a mean phonon of 63 meV the length √(ħ/2mω) is 3.1 Å. The polaron is bound by 416 meV, and its mass is 53. With the band's anisotropy, the coupling adds to the polaron's mass, to first order, as α = 7.62 would in a round band. By direction and band, the masses run from about 1.9 to 15 or more, so one mass stands for them only roughly. The polaron's binding and mass count as no value, since so strongly coupled a carrier may well trap itself and hop, which a large polaron's model doesn't describe. Many carriers would lie further from the edge than the band was followed, so the conductivity mass and the polaron's mass are rough.", "Each band within 0.12 eV of an edge is calculated out to 0.4 Å⁻¹ from it, and interpolated smoothly between the calculated directions. The conductivity mass is from the carriers' mean squared speed in those bands, by Boltzmann's weights. Their kT is set to two fifths of the phonons' energy, so that a parabolic band's current would be carried at that energy.", "For the coupling and the range of masses, a band is taken as a parabola in each direction, which understates α and the polaron's mass where it flattens further out. Where it doesn't reach the phonons' energy, the parabola is fitted where it comes nearest to that, and is rough. In the coupling, a split-off band counts by its Boltzmann factor at 300 K, or is left out if it's over 0.04 eV away and flat in some direction. A polaron's mass is the conductivity mass times the factor that Feynman's whole solution gives for the ellipsoid that best fits its band.", "The remaining notes are on the crystal's structure and ground state.", "Without spin–orbit coupling, a wide gap in r²SCAN of an oxide of Bi is typically within about 10% of the measured edge of absorption."]}, "run_times": {"this_property": ["r²SCAN DFPT Γ-point phonons, permittivity and Born charges with their ground state (34 atoms, 32 k-points, further k-points of its own for the field's response): 2.3 min on 16 vCPUs (AMD EPYC).", "r²SCAN single point with band energies, 3 runs (34 atoms, 18 k-points): from 9 s (bands at 1 k-point) to 2.5 min (bands at 393 k-points) on 16 vCPUs (Intel Xeon), summing to 3.9 min.", "r²SCAN single point with band energies (34 atoms, 18 k-points, bands at 190 k-points): 58 s on 16 vCPUs (Intel Xeon).", "Together these used 1.9 vCPU-hours."]}}